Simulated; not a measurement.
{"formula": "MnSn3Se4", "space_group": "Cmmm", "property": "band gap", "method": {"name": "HSE06, without phonons or spin–orbit coupling", "program": "dft", "known_error": "In our tests HSE06 left no gap in two magnets that are measured to have one of about 1 eV or more."}, "notes": ["The calculation keeps the crystal's symmetry, so it could miss a gap that needs orbitals or charges to order, or atoms to pair.", "The remaining notes are on the crystal's structure and ground state.", "The ground state's two gaps alone don't show whether spin–orbit coupling has inverted the bands.", "r²SCAN+rVV10 can give a metal moments that are too large, or that the real one lacks, and can choose the wrong order."], "caution": "The crystal's structure or ground state is in some doubt; see the notes after the results.", "structure": {"cell": {"a": 8.304, "b": 11.682, "c": 4.133}, "sites": [["Mn", "2a", 0, 0, 0], ["Sn", "2b", 0.5, 0, 0], ["Sn", "4f", 0.25, 0.25, 0.5], ["Se", "4h", 0.2286, 0, 0.5], ["Se", "4i", 0, 0.2377, 0]], "relaxed_in": "r²SCAN+rVV10", "starting_structure": "a calculated one from the Alexandria database"}, "values": {"band_gap_eV": 0.0}, "ground_state": {"method": "r²SCAN+rVV10", "program": "dft", "energy_above_hull_meV_per_atom": 79, "band_gap_eV": 0.0, "band_gap_with_spin_orbit_eV": 0.08, "magnetic_order": "antiferromagnetic"}, "notes_on_the_results": {"notes": ["The valence and conduction bands overlap, by at least 0.06 eV.", "The remaining notes are on the crystal's structure and ground state.", "The ground state's bands, in r²SCAN+rVV10, touch or overlap only slightly, and that functional can close a real gap."]}, "run_times": {"this_property": ["HSE06 single point with band energies (16 atoms, 48 k-points, bands at 6 k-points, spin-polarised): 1.9 min on 32 vCPUs (AMD EPYC).", "PBEsol+U single point, 2 runs (16 atoms, 6 k-points, spin-polarised): 12 to 13 s each on 4 vCPUs (AMD EPYC).", "PBEsol+U search for the lowest filling of the orbitals (16 atoms, 6 k-points, spin-polarised, light settings): 15 s on 4 vCPUs (AMD EPYC).", "HSE06 single point with band energies (16 atoms, 48 k-points, bands at 6 k-points, spin-polarised): 7.6 min on 32 vCPUs (AMD EPYC).", "Together these used 5.1 vCPU-hours."]}}